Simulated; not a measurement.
{"title": "Diffusion of Pt through ScAl, by Al vacancies", "series": ["Guests in ScAl, on the Al site", "Pt in intermetallic compounds, on a host atom's site"], "method": "Plane-wave PAW DFT in our DFT code, in a neutral periodic cell of the ideal crystal, of fixed size, at 0 K, with no zero-point energy or spin–orbit coupling. The learned potential PET-OMat-S 1.0 proposed starting structures, and gives none of the values. r²SCAN relaxed them with quicker settings: a 2×2×2 k-mesh, a smearing of 0.2 eV, coarser grids, larger cores for a host's late metals, and plane waves that fade out around 390 eV. r²SCAN's energies are single points at those structures, on a 5×5×5 mesh (interpolated from a coarser one) with that cutoff at 570 eV and a search for lower electronic and magnetic states, and are extrapolated from a smearing of 0.1 eV to none. PBEsol, RPBE and optB86b-vdW gave single points on the coarse mesh, with spin only where r²SCAN has moments and with those structures stretched to each one's own lattice, and take r²SCAN's correction for the mesh.", "search": "The potential found 13 forms and tried 75 paths between them. r²SCAN then made 18 relaxations, screened the saddles that could matter by single points, and made 12 climbing-image elastic bands, from bent starts. No saddle's vibrations were calculated. The search allows one vacancy, within 6.1 Å of the guest, and at most one host atom on a wrong site, so it leaves out clusters of vacancies. This is diffusion through the perfect lattice, while in a real film grain boundaries are often much faster.", "definitions": "The migration barrier is the highest saddle of the lowest path found on which the guest can travel without end, over the defect's lowest form. The pair has to travel as a whole, so the vacancy must also get round the guest, or leave it and come back. A binding energy is positive where the two attract. The activation energies are the highest saddle over the lone guest on its site, with and without the cost of making the vacancy, and hold at low temperature while few guests are paired. But where a vacancy costs less than the binding energy, most guests on these sites are paired in equilibrium, so the one with equilibrium vacancies counts from the pair, and equals the migration barrier. Clusters aren't allowed for. A guest that prefers another sort of site has to pay that difference too. A removed host atom goes to a reservoir at either of two limits. Each is where the host meets that pure element (hexagonal close-packed Sc; face-centred cubic Al) or, if that comes first, where the other element's vacancies cost nothing. Each method has its own limits, which are named as in r²SCAN. These are outer bounds, which ignore antisites, the host's other compounds and any that the guest would form. A relaxation volume is by how much the defect would swell a free crystal, and directions are on the conventional cell's three axes.", "known_errors": "Against measurements, the main method's activation energies with equilibrium vacancies, taken at a pure element's chemical potential or midway between the two and not at these records' narrower limits, were 51% off on average (2.25 eV, and at worst 101% too high, for Mo in MoSi₂) for 10 cases in TiC, ZrC, NbC, NiAl, MoSi₂, TiSi₂, CoSi₂ and TiN, and 9 were too high. That misses our mark for the values. The other functionals erred alike. The cell's size and the search's limits explain a part. The rest, which wasn't tested, is probably that real samples are off stoichiometry, and diffuse by clusters of defects or along boundaries. So diffusion in a real film may be many decades faster. The barrier wasn't checked apart from the other terms. In tests, a final mesh 1.6 times as dense moved 9 barriers by 0.01 eV on average (0.4% of their size, and 0.03 eV at most), and 21 vacancies' formation energies by 0.03 eV on average (1.4% of their size, and 0.13 eV at most). Cells of twice the size moved 14 barriers by 0.09 eV on average (3.0% of their size, and 0.39 eV at most), and 12 vacancies' formation energies by 0.07 eV on average (2.3% of their size, and 0.29 eV at most). VASP in our DFT code's place moved 7 barriers by 0.01 eV on average (0.3% of their size, and 0.02 eV at most), and 4 vacancies' formation energies by 0.01 eV on average (0.3% of their size, and 0.02 eV at most). The search can miss a lower path or form. Of 53 routes that a test searched again, twice as hard and with other potentials, 4 ended with a saddle or a resting form over 0.1 eV lower, and 2 with one that much higher, by up to 23% of the barrier. Binding energies are less sure in proportion. The denser mesh moved 7 of them by 0.03 eV on average (9% of their size, and 0.06 eV at most), and the larger cells moved 10 by 0.04 eV (10%, and 0.14 eV at most).", "doubts": ["Some of these results are doubtful; see the notes after them."], "host": {"name": "ScAl", "structure": "CsCl type", "space_group": "Pm-3m (221)", "r²SCAN lattice constants, Å": [3.371, 3.371, 3.371], "r²SCAN bulk modulus, GPa": 81, "supercell": "108 sites, at least 14.3 Å from their images", "formation energy, eV per atom": {"r²SCAN": -0.49, "PBEsol": -0.47, "RPBE": -0.43, "optB86b-vdW": -0.48}, "r²SCAN mean Bader charges, e": {"Sc": 1.28, "Al": -1.28}, "r²SCAN chemical potentials, in eV from the pure elements'": {"Sc-rich": {"Sc": 0.0, "Al": -0.98}, "Al-rich": {"Sc": -0.98, "Al": 0.0}}}, "values": {"migration barrier, eV": {"r²SCAN": 2.85, "PBEsol": 2.72, "RPBE": 2.49, "optB86b-vdW": 2.58}, "vacancy's formation energy, eV": {"against pure Al": {"r²SCAN": 1.44, "PBEsol": 1.51, "RPBE": 1.24, "optB86b-vdW": 1.44}, "Sc-rich": {"r²SCAN": 0.45, "PBEsol": 0.58, "RPBE": 0.38, "optB86b-vdW": 0.49}, "Al-rich": {"r²SCAN": 1.44, "PBEsol": 1.51, "RPBE": 1.24, "optB86b-vdW": 1.44}}, "activation energy with equilibrium vacancies, eV": {"Sc-rich": {"r²SCAN": 2.91, "PBEsol": 2.93, "RPBE": 2.55, "optB86b-vdW": 2.73}, "Al-rich": {"r²SCAN": 3.9, "PBEsol": 3.86, "RPBE": 3.42, "optB86b-vdW": 3.69}}, "binding energy of the lowest pair, eV": {"r²SCAN": 0.39, "PBEsol": 0.37, "RPBE": 0.32, "optB86b-vdW": 0.34}, "activation energy at a fixed concentration of vacancies, eV": {"r²SCAN": 2.46, "PBEsol": 2.35, "RPBE": 2.18, "optB86b-vdW": 2.24}, "r²SCAN binding energy of a pair 5.84 Å apart, partly with the quicker settings, eV": 0.05, "the path's highest hop that moves the guest": {"in which": "an atom of Sc moves 1.78 Å and the guest moves 1.24 Å", "its top over the lowest pair, eV": {"r²SCAN": 2.35, "PBEsol": 2.24, "RPBE": 2.05, "optB86b-vdW": 2.23}}, "directions": "That barrier is for travel in all three dimensions.", "agreement": "r²SCAN, PBEsol, RPBE and optB86b-vdW put the migration barrier from 2.49 to 2.85 eV, a spread of 13% of r²SCAN's value."}, "rates": {"about": "Each is log₁₀ of a rate in s⁻¹, as ν exp(−E/kT) with that functional's energy. ν is 6.6 THz, the frequency in a sine-shaped well of the limiting hop's r²SCAN height, length and mass. That leaves out the entropy and the number of equivalent hops, which can add two or more decades, and an error of 0.1 eV is 0.75 decades at 400 °C.", "one pair's passages over the highest saddle": {"100 °C": {"r²SCAN": -25.7, "PBEsol": -23.8, "RPBE": -20.8, "optB86b-vdW": -22.1}, "400 °C": {"r²SCAN": -8.5, "PBEsol": -7.5, "RPBE": -5.8, "optB86b-vdW": -6.5}, "800 °C": {"r²SCAN": -0.6, "PBEsol": 0.1, "RPBE": 1.1, "optB86b-vdW": 0.7}}}, "the lowest form, in r²SCAN": {"form": "The guest is on a site of Al, 0.12 Å from its centre. Empty site: Al (3.5 Å from the guest).", "guest's nearest atoms' distances, Å": {"Sc": [2.81, 2.82, 2.82, 2.82, 2.91, 2.91, 2.91, 2.91], "Al": [3.21, 3.42, 3.42, 3.42, 3.42]}, "guest's Bader charge, e": -2.63, "guest's Bader volume, Å³": 33.1, "guest's moment, μB": 0.0, "relaxation volume, Å³": -7.6, "atoms around the guest (x y z from it, Å)": "Sc -1.67 1.53 1.67; Sc 1.67 1.53 1.67; Sc 1.67 1.53 -1.67; Sc -1.67 1.53 -1.67; Sc -1.60 -1.84 1.60; Sc 1.60 -1.84 -1.60; Sc 1.60 -1.83 1.60; Sc -1.60 -1.83 -1.60; Al 0.00 3.21 0.00; Al -3.41 -0.14 0.00; Al 3.41 -0.14 0.00; Al 0.00 -0.14 3.42; Al 0.00 -0.14 -3.42"}, "the highest saddle, in r²SCAN": {"on a hop in which": "an atom of Al moves 3.38 Å", "that atom's nearest atoms' distances, Å": {"Sc": [2.64, 2.64, 2.66, 2.66]}, "guest's nearest atoms' distances, Å": {"Sc": [2.76, 2.76, 2.82, 2.83, 2.9, 2.9, 3.02, 3.02], "Al": [3.08, 3.31, 3.46, 3.46, 3.51]}, "guest's Bader charge, e": -2.57, "guest's Bader volume, Å³": 32.3, "guest's moment, μB": 0.0, "relaxation volume, Å³": 5.6, "atoms around the guest (x y z from it, Å)": "Sc -1.46 1.65 1.66; Sc -1.46 1.65 -1.66; Sc -1.44 -1.72 1.71; Sc -1.44 -1.72 -1.72; Sc 1.95 1.46 1.58; Sc 1.95 1.46 -1.58; Sc 1.75 -1.75 -1.72; Sc 1.75 -1.75 1.72; Al -3.08 -0.09 0.00; Al 0.31 3.29 0.00; Al 0.21 0.02 3.45; Al 0.21 0.02 -3.46"}, "path": {"about": "Energies here are r²SCAN's with the quicker settings, over form A, which is the lowest with the final ones. These hops can be repeated without end, and each round advances the guest by 1.95 Å along [1 1 -1] on average.", "forms": {"A": {"energy, eV": 0.0, "form": "The guest is on a site of Al, 0.12 Å from its centre. Empty site: Al (3.5 Å from the guest)."}, "B": {"energy, eV": 0.34, "form": "The guest is on a site of Al, 0.07 Å from its centre. Empty site: Al (4.8 Å from the guest)."}, "C": {"energy, eV": 0.76, "form": "The guest is on a site of Al, 0.12 Å from its centre. Empty or shared sites: Sc (2.9 Å from the guest), Al (3.5 Å from the guest). An atom of Sc lies off the sites, 2.85 Å from the guest."}, "D": {"energy, eV": 1.92, "form": "The guest is on a site of Sc, 0.35 Å from its centre. Empty or shared site: Al (2.6 Å from the guest). An atom of Sc (2.7 Å from the guest) stands on a site of Al."}, "E": {"energy, eV": 2.12, "form": "The guest lies off the sites, 0.97 Å from the nearest. Empty or shared sites: Sc (1.0 Å from the guest), Al (3.8 Å from the guest), Al (3.8 Å from the guest). An atom of Sc lies off the sites, 2.62 Å from the guest."}}, "hops": [{"from": "A", "to": "B", "in which": "an atom of Al moves 3.38 Å", "top, eV": 2.82}, {"from": "B", "to": "A", "in which": "an atom of Al moves 3.38 Å", "top, eV": 2.82}, {"from": "A", "to": "C", "in which": "an atom of Sc moves 1.95 Å", "top, eV": 0.81}, {"from": "C", "to": "D", "in which": "the guest moves 2.57 Å", "top, eV": 2.0}, {"from": "D", "to": "E", "in which": "an atom of Sc moves 1.78 Å and the guest moves 1.24 Å", "top, eV": 2.27}, {"from": "E", "to": "D", "in which": "an atom of Sc moves 1.78 Å and the guest moves 1.24 Å", "top, eV": 2.27}, {"from": "D", "to": "C", "in which": "the guest moves 2.57 Å", "top, eV": 2.0}, {"from": "C", "to": "A", "in which": "an atom of Sc moves 1.95 Å", "top, eV": 0.81}]}, "notes_on_the_results": {"doubts": ["With the highest saddle the whole cell distorts (its far half by 0.11 Å), so that energy may depend much on the cell's size.", "A host atom's hop limits the path, and atoms can take wrong sites well under its top. Cycles with two host atoms on wrong sites weren't tried, so the barrier is an upper bound."]}, "run_times": ["r²SCAN relaxation of the perfect supercell, in our DFT code (108 atoms): 83 s on 16 vCPUs (AMD EPYC).", "r²SCAN single points at the full cutoff, on the fine mesh with a search for lower electronic states, and on the coarse mesh, in our DFT code, 7 runs (107 to 108 atoms): 39 to 94 s each on one H100.", "single points in PBEsol, RPBE, optB86b-vdW, in our DFT code, 4 runs (107 to 108 atoms): 10 to 84 s each on one H100.", "relaxations of a reference crystal or molecule in each functional, in our DFT code, 8 runs (1 to 2 atoms): 6 to 34 s each on 8 vCPUs (AMD EPYC, AMD EPYC 9755).", "a search for forms and paths with the learned potential PET-OMat-S 1.0, which only proposes structures (107 atoms): 587 s on 8 vCPUs (Intel Xeon).", "a stretch of the search for the lowest path, which is many r²SCAN relaxations and elastic bands, in our DFT code (107 atoms): 291 s on one H100.", "a search for single sites' forms with the learned potential PET-OMat-S 1.0, which only proposes structures, 2 runs (107 to 108 atoms): 64 to 127 s each on 4 vCPUs (AMD EPYC, Intel Xeon).", "r²SCAN relaxations of one site, in our DFT code, 2 runs (107 to 108 atoms): 80 to 117 s each on 8 vCPUs (AMD EPYC, AMD EPYC 9755)."]}